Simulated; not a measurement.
{"formula": "Nb3SeBr4Cl3", "space_group": "P3m1", "property": "spin–orbit splittings at the band edges", "method": {"name": "r²SCAN with spin–orbit coupling", "program": "dft", "known_error": "In our tests on 11 semiconductors with no atom heavier than tellurium, r²SCAN's split-off energies were typically 5% under the measured ones (in Carrier and Wei, arXiv:cond-mat/0403409), while its gaps are usually too narrow, and its spin splittings have had only one test against measurement (Sakano et al., arXiv:1205.3005)."}, "notes": ["The bands, and so the gap, were made self-consistent with spin–orbit coupling, with no atom moved.", "Coordinates of k are in the reciprocal axes of the conventional cell."], "caution": "The crystal's structure or ground state is in some doubt; see the notes after the results.", "values": {"r²SCAN_gap_without_the_coupling_eV": 0.98, "r²SCAN_gap_with_the_coupling_eV": 0.98, "valence_top_at": "near k = (0.46, 0, 0.04)", "conduction_bottom_at": "M", "valence_spin_splitting_meV": 4, "valence_spin_splitting_coefficient_α_eV_Å": "under 0.05", "conduction_spin_splitting_meV": 0, "conduction_spin_splitting_coefficient_α_eV_Å": "under 0.05"}, "structure": {"cell": {"a": 7.044, "c": 6.299}, "sites": [["Nb", "3d", 0.1354, 0.8646, 0], ["Se", "1a", 0, 0, 0.3005], ["Br", "1b", "1/3", "2/3", 0.7678], ["Br", "3d", 0.5019, 0.4981, 0.2288], ["Cl", "3d", 0.8349, 0.1651, 0.7537]], "relaxed_in": "r²SCAN+rVV10", "starting_structure": "a calculated one, made by putting other elements into a structure from the Materials Project or the Crystallography Open Database and relaxing it with the learned potential PET-OMat"}, "ground_state": {"method": "r²SCAN+rVV10", "program": "dft", "energy_above_hull_meV_per_atom": 0, "magnetic_order": "none"}, "notes_on_the_results": {"notes": ["Without the coupling, neither edge is a threefold level that lies clear of the other bands, so no split-off energy is given.", "Spins at the valence edge: the band's two branches lie 4.5 meV apart. The edge lies 0.060 Å⁻¹ from M, where time reversal makes them meet, and 1.2 meV higher than the band there. Near M they have no splitting that is linear in k, or one with a coefficient under 0.05 eV Å. The fit gives about 0.038, which is too small to be resolved here.", "Spins at the conduction edge: the band's two branches lie within 1 meV of each other. Near M they have no splitting that is linear in k, or one with a coefficient under 0.05 eV Å. The fit gives about 0.034, which is too small to be resolved here.", "The remaining notes are on the crystal's structure and ground state.", "At its size, the gap in r²SCAN+rVV10 is typically 20 to 40% too narrow, by our tests, and can be under half the real one."]}, "run_times": {"this_property": ["r²SCAN single point, 2 runs (11 atoms): 10 s (48 k-points) and 18 s (162 k-points) on 4 vCPUs (Intel Xeon).", "r²SCAN single point with band energies, 2 runs (11 atoms, 48 k-points): 21 s (bands at 31 k-points) and 25 s (bands at 56 k-points) on 4 vCPUs (Intel Xeon).", "r²SCAN+SOC single point with band energies (11 atoms, 48 k-points, with a search for the band edges over many further k-points): 39 s on 16 vCPUs (Intel Xeon).", "Together these used 15 vCPU-minutes."]}}